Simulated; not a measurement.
{"formula": "Ba2CuO3", "space_group": "Immm", "property": "a calculation that gave no result", "of": {"calculation": "a search for hops corrected in HSE06", "settings": {"ion": "O", "by": "vacancy", "directions": 1}}, "method": {"name": "a search for hops corrected in HSE06, for the crystal as relaxed in r²SCAN", "program": "dft"}, "notes": ["Those differ slightly, which adds to the error of any difference between the runs, and can by itself fail a check.", "The remaining notes are on the crystal's structure and ground state.", "r²SCAN can choose the wrong magnetic order, or give one to a crystal that really has none."], "caution": "The crystal's structure or ground state is in some doubt; see the notes after the results.", "structure": {"cell": {"a": 3.802, "b": 4.105, "c": 13.091}, "sites": [["Ba", "4i", 0, 0, 0.3544], ["Cu", "2a", 0, 0, 0], ["O", "2d", 0.5, 0, 0.5], ["O", "4i", 0, 0, 0.1469]], "relaxed_in": "r²SCAN", "starting_structure": "a calculated one from the Materials Project"}, "ground_state": {"method": "r²SCAN", "program": "dft", "energy_above_hull_meV_per_atom": 0, "magnetic_order": "antiferromagnetic"}, "notes_on_the_results": {"notes": ["No barrier is given for O by vacancies, since two of the vacancy's supercells ended in different magnetic states, whose atoms' moments, taken in order of size, differ by up to 0.4 μB. The search ran in the learned potential PET-OMat, in a supercell of 96 atoms that repeats every 11.2 Å, with the crystal's lattice held. The vacancy is made by removing O²⁻, against a uniform background charge. The lattice is r²SCAN's, and HSE06's own could give another barrier. r²SCAN by the DFT code ran first, and put the saddle that seems to limit the path at 1.14 eV, with no correction for the cell's size. That isn't HSE06's value. As the potential relaxes it in this supercell, without DFT, the vacancy is lowest at O1. It is 1.22 eV higher at O2. In HSE06, O1 is the lowest, and O2 is 0.62 eV higher. Energies are counted from the vacancy's lowest form, and the potential's values, in the same supercell, are in brackets. Those come from structures that the potential relaxed and DFT didn't. The vacancy's hops calculated in HSE06 are one from O1 to O2, of 2.81 Å in the bc plane, with its saddle at 0.66 eV (1.33); one from O1 to O1, of 3.80 Å along a, at 1.36 eV (1.45). The potential's own energies, on structures that it relaxed and DFT didn't, give 1.33 eV in this supercell. Taken as they stand, DFT's give a path along b at 0.66 eV. That figure fails a check, so it may be far off, and doesn't count as a value. In the supercell the potential has 1.33 eV for the saddle that limits its own easiest path, and on the same structures, with no atom moved, a second potential, MACE-MPA-0, has 1.34 eV.", "The remaining notes are on the crystal's structure and ground state.", "Without a U, the gap in r²SCAN of a compound with moments on an open d shell can be several times too narrow."]}, "run_times": {"this_calculation": ["PBEsol+U single point, 2 runs (12 atoms, 20 k-points, spin-polarised): 6 to 9 s each on 4 vCPUs (AMD EPYC).", "PBEsol+U search for the lowest filling of the orbitals (12 atoms, 20 k-points, spin-polarised, light settings): 4 s on 4 vCPUs (AMD EPYC).", "HSE06 single point, 2 runs (12 atoms, 36 k-points, spin-polarised): 2.3 to 3.0 min each on 16 vCPUs (AMD EPYC).", "HSE06 single point, 23 runs (95 atoms, 1 k-point, spin-polarised, charged cell): 17 to 50 min each on 32 vCPUs (AMD EPYC), summing to 8.8 h.", "r²SCAN single point (12 atoms, 36 k-points, spin-polarised): 10 s on 4 vCPUs (AMD EPYC).", "r²SCAN single point, 17 runs (95 atoms, 1 k-point, spin-polarised, charged cell): 30 to 53 s each on 16 vCPUs (AMD EPYC), summing to 10 min.", "The learned potential PET-OMat, relaxations and nudged elastic bands for a vacancy's hops (95 atoms, at least 9 paths, minima and saddles relaxed again with 287 atoms): 21 min on 16 vCPUs (AMD EPYC).", "The learned potential PET-OMat, finite-difference Hessian to precondition DFT's steps, 4 runs (95 atoms): 96 s to 1.7 min each on 4 vCPUs (AMD EPYC), summing to 6.5 min.", "r²SCAN single point (95 atoms, 1 k-point, spin-polarised, charged cell): 11 min on 16 vCPUs (AMD EPYC).", "Together these used 294 vCPU-hours."]}}